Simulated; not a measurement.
{"formula": "Rh2AsO6", "space_group": "Pnnm", "property": "magnetic ground state among collinear orders", "method": {"name": "r²SCAN", "program": "dft", "known_error": "On oxides and halides that come out as metals without a U in our tests, it told rightly whether a magnet has a net moment or is an antiferromagnet in 25 of 44, and gave moments to 32 of 38 that have no magnetic order. Its competing phases and elements may have used any of our builds. Put on one zero, their energies agreed within 0.13 meV per atom in nine of ten, but about one magnetic run in fifty ended in another state."}, "notes": ["The moments are spins alone, and a site's is that within a sphere whose radius is about 0.4 of its atom's shortest bond.", "A label such as O2 counts that element's sites, in the structure's order.", "Without a U, r²SCAN can turn an insulating oxide or halide with moments into a metal.", "r²SCAN can give a metal moments that are too large, or that the real one lacks, and can choose the wrong order."], "caution": "Some of these results are doubtful; see the notes after them.", "structure": {"cell": {"a": 4.44, "b": 5.031, "c": 8.408}, "sites": [["Rh", "4e", 0, 0, 0.181], ["As", "2c", 0, 0.5, 0], ["O", "4g", 0.2131, 0.1849, 0], ["O", "8h", 0.2322, 0.6629, 0.1557]], "relaxed_in": "r²SCAN", "starting_structure": "a calculated one from the Alexandria database"}, "values": {"magnetic_order": "ferromagnetic", "kind_of_order_is_decided_in_this_method": false, "net_moment_μB_per_formula_unit": 1.0, "magnetisation_T": 0.12, "site_moments_μB": {"Rh": 0.23, "O2": 0.09}, "spin_polarisation_at_fermi_level_percent": -98, "whole_band_gap_of_the_insulating_spin_eV": 1.31, "list_of_orders": [{"order": "parallel spins", "energy_meV_per_magnetic_atom": 0}, {"order": "spins opposed in none of the Rh–Rh pairs at 3.04 Å, half at 3.55 Å and none at 4.44 Å", "energy_meV_per_magnetic_atom": 12.1}, {"order": "spins opposed in all of the Rh–Rh pairs at 3.04 Å, none at 3.55 Å and none at 4.44 Å", "energy_meV_per_magnetic_atom": 14.7}, {"order": "spins opposed in none of the Rh–Rh pairs at 3.04 Å and all at 4.44 Å (0.2 μB on only half of the Rh)", "energy_meV_per_magnetic_atom": 18.6}]}, "ground_state": {"method": "r²SCAN", "program": "dft", "energy_above_hull_meV_per_atom": 13}, "notes_on_the_results": {"notes": ["By their coarse meshes of k-points, the list's energies can be several meV off.", "The polarisation is averaged over about 0.1 eV, and is negative since it favours the minority spin.", "Another structure of this formula, one from Alexandria in space group P4_2/mnm, lies 13 meV per atom below the crystal.", "The magnetic order is undecided, since the lowest states are too close to rank with confidence. One of them has opposed spins and no net moment, and the values are for another.", "This is the lowest state found from 16 collinear starts. The list's distances and energies, per Rh, are from rougher runs with fewer k-points, on the structure relaxed from parallel spins. With the two compared states relaxed and with the full k-points, the best other state lies 2.8 meV per Rh higher. The list leaves out the state without moments, which lies at +25.", "It is a half-metal, with its gap in the majority spin."]}}